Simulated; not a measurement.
{"formula": "Ti3Ni12Sb", "space_group": "P4/mmm", "property": "electric field gradients and quadrupole couplings", "method": {"name": "r²SCAN", "program": "our DFT code", "known_error": "In our tests on 74 crystals, 83 quadrupole couplings of various elements lay typically 10% from the measured ones, and within 25% four times in five, though small ones can be far off."}, "notes": ["The gradients are for atoms at rest. Vzz is the tensor's principal value of largest size. A coupling is the size of eQVzz/h, for the isotope's tabulated quadrupole moment Q (Stone, IAEA, INDC(NDS)-0833, 2021). A site's number counts its element's sites in the structure's order.", "Spin–orbit coupling is left out, which can move the gradients at and beside Sb. In our tests it moved some heavy elements' by next to nothing, and Bi's in Bi₂Se₃ by over half."], "caution": "Some of these results are doubtful; see the notes after them.", "values": {"sites": {"Ti1": {"Vzz_1e21_V_per_m2": -0.41, "asymmetry": 0.0, "isotope": "49Ti", "quadrupole_coupling_size_MHz": 2.48, "highest_NQR_line_MHz": 0.531}, "Ti2": {"Vzz_1e21_V_per_m2": 0.04, "asymmetry": 0.0, "isotope": "49Ti", "quadrupole_coupling_size_MHz": 0.244, "highest_NQR_line_MHz": 0.052}, "Ni1": {"Vzz_1e21_V_per_m2": -3.5, "asymmetry": 0.0, "isotope": "61Ni", "quadrupole_coupling_size_MHz": 13.7, "highest_NQR_line_MHz": 6.86}, "Ni2": {"Vzz_1e21_V_per_m2": -4.28, "asymmetry": 0.0, "isotope": "61Ni", "quadrupole_coupling_size_MHz": 16.8, "highest_NQR_line_MHz": 8.38}, "Ni3": {"Vzz_1e21_V_per_m2": -4.06, "asymmetry": 0.0, "isotope": "61Ni", "quadrupole_coupling_size_MHz": 15.9, "highest_NQR_line_MHz": 7.95}, "Ni4": {"Vzz_1e21_V_per_m2": -3.48, "asymmetry": 0.04, "isotope": "61Ni", "quadrupole_coupling_size_MHz": 13.6, "highest_NQR_line_MHz": 6.82}, "Ni5": {"Vzz_1e21_V_per_m2": -4.13, "asymmetry": 0.29, "isotope": "61Ni", "quadrupole_coupling_size_MHz": 16.2, "highest_NQR_line_MHz": 8.19}, "Sb": {"Vzz_1e21_V_per_m2": 4.19, "asymmetry": 0.0, "Vzz_axis": "along c", "isotope": "121Sb", "quadrupole_coupling_size_MHz": 55.0, "highest_NQR_line_MHz": 16.5}}}, "structure": {"cell": {"a": 3.604, "c": 14.398}, "sites": [["Ti", "1a", 0, 0, 0], ["Ti", "2g", 0, 0, 0.2456], ["Ni", "1c", 0.5, 0.5, 0], ["Ni", "1d", 0.5, 0.5, 0.5], ["Ni", "2h", 0.5, 0.5, 0.2458], ["Ni", "4i", 0, 0.5, 0.1225], ["Ni", "4i", 0, 0.5, 0.3673], ["Sb", "1b", 0, 0, 0.5]], "relaxed_in": "r²SCAN", "starting_structure": "a calculated one from the Alexandria database"}, "ground_state": {"method": "r²SCAN", "program": "our DFT code", "energy_above_hull_meV_per_atom": 20, "magnetic_order": "none"}, "notes_on_the_results": {"notes": ["By Löwdin's projections, Sb's p orbital along the axis of Vzz holds 1.24 electrons, and the two across it 1.23 each on average. These counts move charge from anions to cations, so they compare only between sites with like neighbours, and to about 0.03 electron. In our tests an imbalance of under 0.2 electron followed the gradient poorly.", "The gradient at Ni1, Ni2, Ni3, Ni4 and Ni5 is less sure than the known error says. In our repeats of gradients over 0.3 × 10²¹ V/m² that passed our other checks, our DFT code's and VASP's sizes differed by over a quarter at 17 of 48 sites of Ni and 12 of 44 of Ir, against 4% of all others.", "At Ti1, Ti2, Ni1, Ni2, Ni3, Ni4 and Ni5, a coarser mesh of k-points may change the gradient by up to a quarter, or by 0.04 × 10²¹ V/m² where it is small."]}, "run_times": {"this_property": ["Our DFT code, r²SCAN single point with electric field gradients (16 atoms, 972 k-points): 57 s on 16 vCPUs (Intel Xeon).", "Our DFT code, r²SCAN single point with electric field gradients (16 atoms, 484 k-points): 64 s on 4 vCPUs (Intel Xeon).", "Our DFT code, r²SCAN single point (16 atoms, 1,176 k-points): 40 s on 16 vCPUs (Intel Xeon).", "Together these used 30 vCPU-minutes."]}}